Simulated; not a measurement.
{"formula": "CuBSe2", "space_group": "I-42d", "property": "point defect", "of": {"defect": "Co on Cu's site"}, "method": {"name": "HSE06 supercell at one k-point, with the atoms held where r²SCAN left them after a search in PBEsol, and corrected for its size", "program": "VASP 6.6.1, with our DFT code for the band gap and the permittivities, our DFT code for the step to the valence-band top, and pydefect 0.10.1 for the correction", "known_error": "Twelve levels of V to Ni in five semiconductors, none an oxide or halide, lay 0.2 eV too near the valence band on average and up to 0.75. Any check of this hybrid's levels against measurement, here or in the notes, used r²SCAN's step from the supercell's highest filled level to the valence-band top. None was repeated with the hybrid's own step, which is used here. That step is calculated in our DFT code, and is taken to be the same in VASP."}, "notes": ["Where Co has a partly filled d or f shell, its levels are less sure, since its structures and spins are r²SCAN's, and a hybrid too can misplace such a shell.", "Only the nearest neighbours are listed, so longer bonds may be left out.", "The remaining notes are on the crystal's structure and ground state.", "r²SCAN puts Cu's and Ag's filled d levels too high, so such a compound's gap is typically 0.6 to 1.1 eV too narrow, and can close."], "structure": {"cell": {"a": 5.287, "c": 9.67}, "sites": [["Cu", "4a", 0, 0, 0], ["B", "4b", 0, 0, 0.5], ["Se", "8d", 0.2963, 0.25, 0.125]], "relaxed_in": "r²SCAN", "starting_structure": "a calculated one from the Materials Project"}, "values": {"host_band_gap_eV": 2.39, "stable_charges": [1, 0], "transition_levels": [{"charges": "+1/0", "above_valence_band_eV": 0.54, "below_conduction_band_eV": 1.86}]}, "ground_state": {"method": "r²SCAN", "program": "our DFT code", "energy_above_hull_meV_per_atom": 42, "magnetic_order": "none"}, "notes_on_the_results": {"notes": ["Charges from +4 to −2 were calculated, in a supercell of 48 atoms whose images lie 9.7 Å apart. There, at one mean-value k-point, away from Γ, VASP relaxed 32 defect structures with PBEsol, and then, with r²SCAN, the best at each charge that the defect held. A relaxation stops, often at its first step in the second functional, once it is predicted to gain under 4 meV more in the first or 8 meV in the second, and that gain is counted. One that runs out of steps may have up to 50 meV left. The size correction (after Kumagai and Oba) uses a static permittivity of 9.9.", "VASP then ran HSE06 on four of the defect's structures and on the perfect cell, with the atoms held. Those are the states that were stable in r²SCAN or might become so, and the hybrid hasn't tested any other charge. The valence-band top is the perfect cell's highest level, moved by HSE06's own step from its k-point to the true top, and the gap of 2.4 eV is HSE06's by our DFT code. The step from the perfect cell's highest filled level to the valence-band top is 0.47 eV, by two HSE06 runs in our DFT code on r²SCAN's structures: the perfect supercell at its one k-point, and the crystal's own cell on a k-mesh. Having only one k-point shifts that level, usually downwards through the exact exchange, and counting the step from it cancels that error.", "As the Fermi level rises through the gap, the defect's charge goes from +1 to 0. (+1/0) lies 0.54 eV above the valence-band top and 1.86 eV below the conduction-band bottom. No negative state was found to be stable in the gap (though the crossing (0/−1) lies only 0.45 eV inside the conduction band).", "Counting from the valence-band top, the study from r²SCAN's energies, in the same gap, has (+1/0) at 0.57 eV; (0/−1) at 2.37 eV.", "At a charge of +1, with three unpaired electrons and 89% of the atoms' spin on one Co, it has 4 Se at 2.39 Å, where Cu had 4 Se at 2.38 Å. At a charge of 0, with two unpaired electrons and 96% of the atoms' spin on one Co, it has 4 Se at 2.35 to 2.44 Å, where Cu had 4 Se at 2.38 Å."]}, "run_times": {"this_property": ["Our DFT code, r²SCAN single point (8 atoms, 75 k-points): 4 s on 4 vCPUs (AMD EPYC).", "Our DFT code, HSE06 single point with band energies (8 atoms, 75 k-points, bands at 2 k-points): 17 s on 16 vCPUs (AMD EPYC).", "Our DFT code, r²SCAN single point with band energies (8 atoms, 147 k-points, bands at 4 k-points): 13 s on 4 vCPUs (AMD EPYC).", "Our DFT code, r²SCAN DFPT Γ-point phonons, permittivity and Born charges with their ground state (8 atoms, 5×5×5 k-mesh, 5×5×5 k-mesh for the density and further k-points of its own for the field's response): 31 s on 16 vCPUs (Intel Xeon).", "pydefect, finite-size charge corrections, 32 runs: 2 s each on 4 vCPUs, summing to 64 s.", "Our DFT code, HSE06 single point of the perfect supercell for the step to the valence-band top (48 atoms, 1 k-point): 13 s on 16 vCPUs (Intel Xeon).", "Our DFT code, HSE06 single point with band edges for the step to the valence-band top (8 atoms, 180 k-points): 16 s on 16 vCPUs (Intel Xeon).", "Its runs, timed or not, include those on the perfect crystal, and the semilocal search for the defect's structures."]}}